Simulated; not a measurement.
{"formula": "Na2AgMnCl5", "space_group": "Cmc2_1", "property": "orbital make-up of the electronic states", "method": {"name": "r²SCAN+U (U = 1.7 eV on Mn), with Löwdin's projections of the states", "program": "our DFT code", "known_error": "In our tests on eleven compounds of Cr to Ni, VASP's U, which acts on other orbitals than our DFT code's, gave the d states 1 to 9 points more of the valence edge, in one made the lowest empty state another band's, and moved the d states' centre up by up to 0.4 eV and the anion's p down by up to 0.6 in the five where those were compared, while another choice of orbitals often changes a share by 10 to 60% of itself."}, "notes": ["Our DFT code projects the states on free atoms' orbitals, made orthogonal by Löwdin's method, and our own script averages over energy, so counts and shares are approximate.", "A shell's centre is the mean energy of the middle 80% of its filled states, over all its element's atoms, and its marks are the means around their 10% and 90% points. Its count includes its share of the bonds, so a formally empty shell has one too.", "Energies are from the valence-band top, and states are counted down to −12 eV, or −17 for Cl 3p. A shell may have gaps between its marks, so its centre is a mean and needn't be a level. Weight in a distant band can pull a mark far out, and the centre too.", "The U lowers the filled states of the shell that it acts on and raises the empty ones, so these figures depend on its size.", "The shares of the highest filled and the lowest empty state are means over any states that are degenerate with them. Those within 0.3 eV can differ, since a flatter band nearby can outweigh that state.", "The remaining notes are on the crystal's structure and ground state.", "In our tests on five chlorides and bromides, the gap in r²SCAN with a U was up to 1.5 eV too narrow.", "r²SCAN+U can choose the wrong magnetic order, or give one to a crystal that really has none."], "caution": "Some of these results are doubtful; see the notes after them.", "values": {"filled_shells": {"Ag 4d": {"electrons_per_atom": 9.9, "centre_eV": -1.68, "lower_mark_eV": -3.4, "upper_mark_eV": -0.4}, "Mn 3d": {"electrons_per_atom": 5.2, "centre_eV": -3.1, "lower_mark_eV": -4.3, "upper_mark_eV": -1.0}, "Cl 3p": {"electrons_per_atom": 5.7, "centre_eV": -2.58, "lower_mark_eV": -4.0, "upper_mark_eV": -0.9}}, "shares_within_0.3_eV_of_the_valence_band_top_percent": {"Cl 3p": 50, "Ag 4d": 40, "Mn 3d": 8, "the rest": 2}, "shares_within_0.3_eV_of_the_conduction_band_bottom_percent": {"Cl 3p": 7, "Mn 3d": 2, "Ag 4d": 1, "the rest": 90}, "shares_of_the_highest_filled_state_percent": {"Cl 3p": 54, "Ag 4d": 33, "Mn 3d": 11, "the rest": 2}, "shares_of_the_lowest_empty_state_percent": {"Cl 3p": 4, "Mn 3d": 1, "Ag 4d": 1, "the rest": 94}}, "structure": {"cell": {"a": 3.831, "b": 16.116, "c": 13.787}, "sites": [["Na", "4a", 0, 0.0678, 0], ["Na", "4a", 0, 0.1427, 0.3907], ["Ag", "4a", 0, 0.4466, 0.2228], ["Mn", "4a", 0, 0.2456, 0.6244], ["Cl", "4a", 0, 0.0922, 0.5979], ["Cl", "4a", 0, 0.2472, 0.9895], ["Cl", "4a", 0, 0.269, 0.2481], ["Cl", "4a", 0, 0.3958, 0.6347], ["Cl", "4a", 0, 0.4867, 0.8865]], "relaxed_in": "r²SCAN+U (U = 1.7 eV on Mn)", "starting_structure": "a calculated one from the Alexandria database"}, "ground_state": {"method": "r²SCAN+U", "program": "our DFT code", "energy_above_hull_meV_per_atom": 37, "magnetic_order": "antiferromagnetic"}, "notes_on_the_results": {"notes": ["The rest of the states lies in shells that aren't named, such as most elements' outer s, or in no orbital, as between the atoms. At the conduction-band bottom it is so large that the named shells are a poor description. Most metals' empty p shells aren't projected on, so their neighbours' counts and shares take in part of that weight."]}, "run_times": {"this_property": ["Our DFT code, r²SCAN+U single point with density of states (36 atoms, 36 k-points, 224-point k-mesh for the density of states, spin-polarised): 15 min on 16 vCPUs (Intel Xeon)."]}}